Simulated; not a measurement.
{"formula": "LuFeB4", "space_group": "Pbam", "property": "plasma frequency and Fermi velocity", "method": {"name": "r²SCAN", "program": "The DFT code and BoltzTraP2 26.3.1", "known_error": "In our tests on 28 metals, its plasma frequencies missed the measured ones by 13% in the median and were mostly too high, most of all in the magnets Fe and FeSn, at 1.7 and 2.6 times the measured."}, "notes": ["BoltzTraP2 interpolated the bands from 1886 irreducible k-points. The sums over the Fermi surface are at 300 K, without spin–orbit coupling. The plasma frequency is Drude's, unscreened. All electrons are taken to have one mean free path λ, which isn't calculated. Correlations that make electrons heavier are left out.", "These are the figures of the magnetic order that is given, and can change much with that order.", "The remaining notes are on the crystal's structure and ground state.", "r²SCAN can give a metal moments that are too large, or that the real one lacks, and can choose the wrong order."], "caution": "The crystal's structure or ground state is in some doubt; see the notes after the results.", "values": {"plasma_frequency_eV": 2.25, "rms_fermi_velocity_1e5_m_per_s": 3.1, "resistivity_times_mean_free_path_1e-16_ohm_m2": 31.5, "lowest_plasma_frequency_eV": 1.77, "highest_plasma_frequency_eV": 2.5, "resistivity_times_mean_free_path_along_best_axis_1e-16_ohm_m2": 26.0, "resistivity_times_mean_free_path_along_worst_axis_1e-16_ohm_m2": 47.9}, "structure": {"cell": {"a": 5.825, "b": 11.262, "c": 3.338}, "sites": [["Lu", "4g", 0.1274, 0.1498, 0], ["Fe", "4g", 0.1293, 0.4143, 0], ["B", "4h", 0.0227, 0.6924, 0.5], ["B", "4h", 0.1133, 0.5473, 0.5], ["B", "4h", 0.1373, 0.9682, 0.5], ["B", "4h", 0.2162, 0.8155, 0.5]], "relaxed_in": "r²SCAN", "starting_structure": "a calculated one from the Materials Project"}, "ground_state": {"method": "r²SCAN", "program": "dft", "energy_above_hull_meV_per_atom": 0, "magnetic_order": "antiferromagnetic", "kind_of_order_is_decided_in_this_method": false}, "notes_on_the_results": {"notes": ["The plasma frequency is 2.50 eV along c, 2.40 along a and 1.77 along b, with a root mean square of 2.25. On their own k-mesh, these sums have 0.18 states per eV and atom at the Fermi level.", "The resistivity times λ is 26.0 × 10⁻¹⁶ Ω m² along c, 27.9 along a and 47.9 along b, with a harmonic mean of 31.5.", "The remaining notes are on the crystal's structure and ground state.", "The magnetic order is undecided, since the lowest states are too close to rank with confidence."]}, "run_times": {"this_property": ["r²SCAN single point with band energies, 13 runs (24 atoms, 396 k-points, spin-polarised): from 44 s (bands at 95 k-points) to 97 s (bands at 320 k-points) on 16 vCPUs (AMD EPYC), summing to 16 min.", "BoltzTraP2, band interpolation and Boltzmann transport, 4 runs (24 atoms, 14 bands): from 4 s (95 irreducible k-points) to 16 s (1,886 irreducible k-points) on 4 vCPUs, summing to 31 s.", "Together these used 4.4 vCPU-hours."]}}